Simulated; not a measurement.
{"material": "amorphous SiO₂/largely crystalline HfO₂ with an oxide layer of 50% Eu and 50% Zr", "family": "dipole layers between amorphous silica and largely crystalline hafnia", "design": {"dopant": "Zr", "codopant": "Eu", "share": 50}, "added_cations_1e14_per_cm2": {"Eu": 3.63, "Zr": 3.63}, "method": "Learned potentials made this structure. NEP89 quenched the two films, and PET-MAD relaxed them, and then, with every mass set to 25 u, melted the middle of the stack at 5000 K, held it at 3200 K for 4.5 ps, cooled it to 1400 K in 9 ps and then to 100 K, and relaxed it. r²SCAN in VASP at 420 eV (PAW, Γ point, dipole correction) then relaxed it for up to 12 steps, towards 0.12 eV/Å. Atoms tagged 0 stayed where the potentials put them, and those tagged 2 moved as one body. A threshold shift is the vacuum step of a blank, which is the same stack with a layer of HfO₂, less this stack's. The learned potential is poor for open 4f shells, so it melted Y in place of Eu, and only the DFT relaxation tells the two apart. There Eu is trivalent, with its 4f electrons held in the core, so their levels are left out of the gap. Our DFT code has no PAW file of Eu, Gd or Yb with 4f in the core, so VASP calculated these cells. The undoped ones are our DFT code's.", "check_against_measurements": "This method missed its check: for six elements, differences between mean shifts were 0.32 V off, where 0.25 was allowed and predicting no change gives 0.44. That supports a large change's direction, and not its size. The other quantities are unchecked. No measured shift was compared for Eu. No measured shift was compared for Zr.", "limits": "There is no silicon channel, gate metal or fixed charge, and the layer was put at the interface by hand. The potentials have no explicit long-range electrostatics. PET-MAD's energies favour large dipoles more than r²SCAN's do, so it probably exaggerates differences between layers. The slab's free faces can set its gap. The melt's height is fixed by an assumed volume for each oxide, which the added thickness mostly repeats.", "note": "This is one small glass. Its step scatters from glass to glass by 0.6 to 1.2 V, depending on the layer, so only the mean of many is a prediction. A state's shares are of its weight inside VASP's PAW spheres, and another division would give other shares.", "zero_of_the_shifts": "The blank only adds HfO₂ to HfO₂, which should shift nothing, yet its vacuum step lies 0.26 ± 0.05 V from that of the stack with no layer, for an unknown cause. So the zero of these shifts is unsure by about that much, and those from the blank were mostly more negative than the measured ones.", "threshold_shift_of_all_cells_V": {"mean": -0.274, "standard_error": 0.07, "cells": 127, "mean_from_the_stack_with_no_layer": -0.013}, "r2SCAN": {"vacuum_step_hafnia_less_silica_eV": -2.322, "slab_gap_eV": 3.663, "highest_filled_state_shares": {"Si": 0.0, "O": 0.96, "Hf": 0.02, "Zr": 0.0, "Eu": 0.02}, "lowest_empty_state_shares": {"Si": 0.0, "O": 0.14, "Hf": 0.85, "Zr": 0.01, "Eu": 0.0}, "threshold_shift_V": 0.778, "largest_force_left_eV_per_angstrom": 1.088, "dopants": {"Eu": {"effective_coordination_number": 4.7, "oxygen_bond_angstrom": 2.291, "share_of_its_oxygens_on_Si": 0.43, "share_of_its_oxygens_on_Hf": 0.57}, "Zr": {"effective_coordination_number": 4.97, "oxygen_bond_angstrom": 2.055, "share_of_its_oxygens_on_Si": 0.35, "share_of_its_oxygens_on_Hf": 0.65}}, "Si_O_Si_bridges": 42, "oxygens_on_one_Si": 13, "O_O_bonds": 0}, "structure_from_the_learned_potentials": {"cell_angstrom": [10.5, 10.5, 29.0], "elements": "Si O Si Si Si O O O O Si O O Si O O O O O Si O O Si O O Si Si O Si O Si O O O O Si O O Si O Si O O O Si Si O Si Si Si O Si O O O Si O O O O O O O O Si O O O O O Si O O Hf O Hf O O O O O O Hf O O O Hf Hf O Hf O O Hf Hf Hf O O Hf O Hf O O Hf Hf Hf O Hf O O O Hf O O Hf Hf Hf O O O O O O Hf O O Hf O O O O O O O O O O Hf O O Hf Hf O O O O O Zr O O O O O O Zr Zr O Eu Zr O O O O Eu Eu O Eu O", "tags": "0000100111000100000111001101100111011011100001101100001110011011110010002212121222122121222221112111211221222211221221211221112222211111121111111111111111111111111111", "positions_angstrom": [[8.664, 9.329, 6.182], [10.185, 8.838, 6.121], [7.684, 6.596, 6.035], [7.259, 2.282, 8.461], [7.839, 8.598, 11.7], [2.057, 10.131, 6.103], [5.978, 1.662, 7.667], [2.767, 5.14, 11.249], [6.173, 8.396, 12.097], [2.806, 2.381, 9.017], [9.453, 3.037, 5.188], [3.985, 9.291, 7.578], [4.941, 5.082, 6.208], [8.378, 10.112, 11.556], [10.035, 4.465, 7.437], [1.264, 8.725, 8.166], [8.048, 9.364, 7.702], [1.68, 3.224, 8.234], [7.469, 8.053, 8.501], [4.623, 6.081, 12.936], [3.235, 7.659, 9.447], [10.499, 7.386, 11.897], [6.226, 5.941, 5.692], [8.746, 0.332, 5.571], [5.282, 4.367, 9.129], [4.284, 5.012, 11.808], [8.416, 2.32, 7.345], [8.765, 1.084, 10.998], [4.164, 3.198, 9.264], [5.539, 1.998, 6.121], [4.389, 0.881, 5.851], [0.594, 5.933, 12.383], [0.713, 7.64, 10.488], [7.748, 1.493, 9.779], [3.386, 0.126, 6.892], [2.262, 1.906, 10.461], [0.543, 4.82, 9.935], [2.026, 5.938, 6.055], [5.585, 2.287, 14.985], [4.909, 9.461, 11.833], [6.768, 3.754, 8.936], [6.88, 1.986, 5.198], [7.811, 8.13, 5.433], [4.512, 8.522, 8.879], [0.859, 4.606, 8.351], [10.263, 0.941, 10.306], [1.246, 0.716, 10.89], [1.22, 8.806, 6.545], [1.228, 4.702, 11.419], [5.252, 5.222, 10.497], [9.922, 4.499, 5.808], [8.8, 5.603, 5.412], [1.813, 5.718, 7.656], [5.887, 7.891, 8.36], [8.987, 5.279, 15.293], [1.001, 3.431, 12.316], [5.31, 0.46, 12.311], [4.932, 5.23, 7.811], [3.539, 5.602, 5.589], [1.956, 9.859, 10.374], [8.909, 7.285, 11.846], [0.9, 5.006, 5.292], [4.787, 9.464, 10.207], [1.811, 8.441, 9.625], [7.735, 8.238, 10.045], [7.674, 4.923, 14.396], [4.967, 3.49, 5.897], [1.839, 7.519, 5.802], [8.05, 8.639, 13.589], [8.409, 1.913, 5.774], [7.998, 6.759, 7.649], [3.024, 1.074, 8.136], [6.317, 5.188, 22.286], [7.429, 3.438, 21.996], [4.811, 8.644, 16.808], [10.15, 10.436, 21.798], [1.228, 8.456, 15.503], [7.759, 1.689, 23.81], [4.463, 3.503, 12.396], [4.95, 1.686, 23.762], [10.149, 3.431, 21.794], [3.653, 10.436, 23.385], [5.559, 5.255, 15.82], [2.18, 10.435, 21.993], [7.43, 10.44, 21.996], [1.848, 8.558, 17.475], [1.065, 1.685, 22.275], [8.587, 10.084, 19.491], [1.067, 8.686, 22.278], [2.508, 8.687, 23.808], [2.508, 1.688, 23.801], [8.905, 3.436, 23.383], [1.067, 5.184, 22.276], [10.287, 3.411, 19.753], [3.371, 7.213, 16.862], [3.266, 9.871, 16.496], [6.318, 8.69, 22.284], [5.976, 1.678, 20.124], [10.337, 6.753, 19.61], [3.658, 8.671, 19.058], [4.901, 10.438, 21.802], [4.763, 7.0, 19.694], [3.845, 5.204, 16.762], [8.904, 10.438, 23.385], [7.761, 5.187, 23.812], [9.733, 1.146, 16.652], [10.202, 1.687, 23.754], [4.951, 5.187, 23.761], [2.179, 6.936, 21.994], [6.314, 1.689, 22.285], [2.542, 4.896, 15.416], [3.951, 5.284, 18.957], [3.653, 6.935, 23.386], [3.651, 3.436, 23.385], [7.387, 5.487, 18.506], [10.148, 6.935, 21.794], [4.951, 8.685, 23.758], [8.966, 4.889, 19.563], [2.508, 5.186, 23.807], [5.783, 8.315, 15.257], [6.022, 7.184, 18.045], [8.907, 6.936, 23.386], [7.761, 8.692, 23.812], [9.576, 1.918, 18.57], [4.898, 10.485, 19.675], [0.773, 6.966, 17.917], [4.9, 6.936, 21.801], [10.203, 5.184, 23.751], [4.9, 3.436, 21.803], [2.18, 3.438, 21.99], [10.203, 8.681, 23.754], [9.489, 6.829, 15.253], [0.684, 8.651, 20.074], [6.192, 5.36, 20.146], [3.678, 1.417, 19.017], [4.834, 3.228, 19.237], [0.945, 5.069, 20.107], [7.429, 6.939, 22.001], [9.471, 8.86, 14.85], [10.459, 0.069, 19.66], [8.547, 7.242, 18.797], [6.438, 3.67, 18.017], [0.948, 1.755, 20.232], [10.278, 4.481, 14.797], [8.832, 2.072, 12.254], [7.602, 8.972, 18.322], [0.467, 8.35, 13.147], [6.108, 8.695, 20.179], [1.18, 0.605, 12.515], [8.395, 4.96, 16.786], [0.803, 2.202, 16.261], [3.941, 3.261, 17.376], [4.516, 1.866, 13.415], [6.79, 3.541, 15.883], [8.696, 9.587, 16.652], [2.736, 1.524, 16.805], [1.995, 9.867, 13.892], [10.376, 0.192, 14.792], [3.552, 9.167, 12.783], [2.934, 1.116, 14.469], [8.441, 2.296, 15.701], [1.18, 6.219, 14.614], [10.32, 2.394, 13.732], [0.833, 10.339, 17.833], [6.332, 6.792, 13.923], [5.875, 10.055, 17.903]]}, "structure_after_r2SCAN": {"cell_angstrom": [10.5, 10.5, 29.0], "elements": "Si O Si Si Si O O O O Si O O Si O O O O O Si O O Si O O Si Si O Si O Si O O O O Si O O Si O Si O O O Si Si O Si Si Si O Si O O O Si O O O O O O O O Si O O O O O Si O O Hf O Hf O O O O O O Hf O O O Hf Hf O Hf O O Hf Hf Hf O O Hf O Hf O O Hf Hf Hf O Hf O O O Hf O O Hf Hf Hf O O O O O O Hf O O Hf O O O O O O O O O O Hf O O Hf Hf O O O O O Zr O O O O O O Zr Zr O Eu Zr O O O O Eu Eu O Eu O", "tags": "0000100111000100000111001101100111011011100001101100001110011011110010002212121222122121222221112111211221222211221221211221112222211111121111111111111111111111111111", "positions_angstrom": [[8.664, 9.329, 6.182], [10.185, 8.838, 6.121], [7.684, 6.596, 6.035], [7.259, 2.282, 8.461], [7.981, 8.54, 11.661], [2.057, 10.131, 6.103], [5.978, 1.662, 7.667], [2.783, 4.873, 11.062], [6.329, 8.266, 12.103], [2.842, 2.397, 8.993], [9.453, 3.037, 5.188], [3.985, 9.291, 7.578], [4.941, 5.082, 6.208], [8.557, 9.987, 11.239], [10.035, 4.465, 7.437], [1.264, 8.725, 8.166], [8.048, 9.364, 7.702], [1.68, 3.224, 8.234], [7.469, 8.053, 8.501], [4.318, 5.883, 13.013], [3.243, 7.66, 9.462], [10.594, 7.341, 11.886], [6.226, 5.941, 5.692], [8.746, 0.332, 5.571], [5.31, 4.384, 9.127], [4.229, 4.836, 11.766], [8.416, 2.32, 7.345], [8.823, 1.032, 10.905], [4.205, 3.205, 9.218], [5.539, 1.998, 6.121], [4.389, 0.881, 5.851], [0.816, 5.941, 12.357], [0.694, 7.613, 10.432], [7.773, 1.49, 9.755], [3.386, 0.126, 6.892], [2.373, 1.9, 10.456], [0.471, 4.859, 9.904], [2.026, 5.938, 6.055], [6.07, 1.953, 14.762], [5.076, 9.33, 11.803], [6.79, 3.759, 8.943], [6.88, 1.986, 5.198], [7.811, 8.13, 5.433], [4.512, 8.522, 8.879], [0.859, 4.606, 8.351], [10.358, 1.051, 10.287], [1.332, 0.74, 10.878], [1.22, 8.806, 6.545], [1.209, 4.66, 11.332], [5.278, 5.19, 10.552], [9.922, 4.499, 5.808], [8.8, 5.603, 5.412], [1.813, 5.718, 7.656], [5.887, 7.891, 8.36], [9.327, 5.182, 15.015], [0.885, 3.388, 12.174], [5.505, 0.314, 12.29], [4.932, 5.23, 7.811], [3.539, 5.602, 5.589], [1.971, 9.836, 10.39], [8.993, 7.183, 11.94], [0.9, 5.006, 5.292], [4.884, 9.421, 10.201], [1.811, 8.433, 9.615], [7.796, 8.029, 10.047], [8.085, 4.62, 14.092], [4.967, 3.49, 5.897], [1.839, 7.519, 5.802], [8.325, 8.938, 13.448], [8.409, 1.913, 5.774], [7.998, 6.759, 7.649], [3.024, 1.074, 8.136], [7.014, 4.629, 22.008], [8.126, 2.879, 21.717], [5.363, 8.136, 16.665], [10.847, 9.877, 21.52], [1.764, 8.2, 15.288], [8.456, 1.13, 23.531], [4.576, 3.363, 12.361], [5.648, 1.127, 23.483], [10.846, 2.872, 21.515], [4.35, 9.876, 23.106], [5.855, 4.799, 15.502], [2.878, 9.876, 21.714], [8.127, 9.881, 21.718], [2.357, 8.165, 17.218], [1.762, 1.126, 21.996], [9.224, 9.269, 19.422], [1.764, 8.126, 21.999], [3.206, 8.127, 23.529], [3.205, 1.129, 23.522], [9.602, 2.876, 23.104], [1.764, 4.625, 21.997], [11.111, 2.778, 19.286], [3.865, 6.77, 16.573], [3.852, 9.442, 16.526], [7.015, 8.131, 22.006], [6.652, 1.147, 19.863], [11.039, 6.177, 19.299], [4.348, 8.142, 18.886], [5.598, 9.879, 21.523], [5.397, 6.503, 19.481], [4.288, 4.722, 16.679], [9.601, 9.879, 23.106], [8.458, 4.628, 23.533], [10.139, 0.846, 16.723], [10.9, 1.127, 23.476], [5.648, 4.628, 23.482], [2.876, 6.376, 21.715], [7.012, 1.13, 22.006], [2.888, 4.31, 15.471], [4.535, 4.829, 18.795], [4.35, 6.376, 23.107], [4.348, 2.876, 23.106], [8.079, 4.972, 18.362], [10.845, 6.375, 21.516], [5.648, 8.126, 23.479], [9.744, 4.253, 19.118], [3.205, 4.626, 23.528], [6.392, 7.752, 15.134], [6.611, 6.666, 17.83], [9.604, 6.377, 23.107], [8.458, 8.133, 23.533], [9.872, 1.169, 18.705], [5.511, 9.976, 19.439], [1.337, 6.476, 17.541], [5.597, 6.377, 21.522], [10.9, 4.625, 23.472], [5.597, 2.877, 21.524], [2.877, 2.878, 21.711], [10.9, 8.122, 23.475], [9.734, 6.753, 14.94], [1.398, 8.08, 19.749], [6.827, 4.746, 19.918], [4.323, 0.952, 18.902], [5.556, 2.74, 19.081], [1.637, 4.54, 19.85], [8.126, 6.38, 21.723], [9.715, 8.772, 14.675], [11.013, -0.52, 19.471], [9.193, 6.678, 18.623], [7.068, 3.224, 17.778], [1.634, 1.14, 19.954], [10.666, 4.359, 14.715], [8.763, 1.892, 12.254], [8.168, 8.396, 18.154], [0.578, 8.441, 13.007], [6.775, 8.159, 19.938], [1.324, 0.628, 12.512], [8.675, 4.822, 16.463], [1.16, 2.209, 17.286], [4.608, 2.787, 17.243], [4.73, 1.71, 13.392], [7.228, 3.241, 15.671], [9.153, 9.384, 16.578], [3.164, 1.13, 16.876], [2.184, 9.736, 13.787], [10.887, 0.079, 14.919], [3.716, 9.01, 12.691], [3.242, 0.849, 14.512], [8.966, 2.047, 15.68], [1.795, 5.895, 14.586], [10.347, 2.232, 13.635], [1.34, 9.929, 17.587], [6.434, 6.262, 13.636], [6.467, 9.535, 17.707]]}, "run_times": ["melt and quench of 2 cells with the learned potential PET-MAD, 64 runs (166 atoms): 3,130 to 5,239 s each on 4 vCPUs (AMD EPYC, Intel Xeon).", "r²SCAN relaxation in VASP, 128 runs (166 atoms): 823 to 12,157 s each on 16 vCPUs (AMD EPYC, Intel Xeon).", "HSE06 single point in VASP, 4 runs (166 atoms): 1,653 to 2,322 s each on 16 vCPUs (AMD EPYC, Intel Xeon)."]}